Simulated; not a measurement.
{"material": "TiGe₂ on GaN(0001)", "family": "contacts to nitride semiconductors", "design": {"semiconductor": "GaN", "face": "(0001)", "contact": "TiGe2"}, "name": "TiGe₂ on GaN(0001)", "semiconductor": "GaN", "semiconductor_face": "(0001)", "contact": "TiGe2", "contact_structure": "C54", "contact_space_group": "Fddd", "spin": "none, so any magnetic order is left out", "terminating_element": null, "segregated_element": null, "method": "Periodic cells of alternating semiconductor and contact, each with two interfaces and its own orientation of the contact, which takes the strain. The learned potential PET-MAD chose each cell's endings and arrangement. Our DFT code then relaxed all but the semiconductor's middle in r²SCAN (PAW, 480 eV). A barrier joins r²SCAN's Fermi level to the bulk's HSE06 band edges through the electrostatic potential in that middle, with spin–orbit coupling in the valence edge. It is the named face's, and the interface energy is the mean of that face's and the opposite one's. The interface energy is against the bulk semiconductor and the strained contact, whose strain energy is the learned potential's, at the chemical potentials given, and against the pure element for any added atoms. A relaxation has settled once its forces are under 0.12 eV/Å and the next step promises under 0.03 eV, or once they are under 0.35 eV/Å and two steps have gained under 0.03 eV.", "check_against_measurements": {"summary": "This method failed its comparison with measurements on such contacts. Against published electron barriers of 13 contacts on GaN and AlN, it was 1.16 eV off (root mean square), though studies of n-type and p-type layers differ by more than that among themselves. Within one study, the difference between two contacts was 1.00 eV off, which is worse than the 0.42 eV of predicting none. AlGaN₂, BN, most compounds and interface energies are unchecked. That comparison came before the search was made to favour stoichiometric faces, and a rerun of most of its cases was still worse than predicting none. The calculated gaps of GaN and AlN are 3.15 and 5.61 eV, against a measured 3.43 (Liu et al., MRS Proceedings) and 6.02 (Physical Review B 82, 075208, 2010). So these values are this method's, and aren't known to be a real contact's.", "properties": {}}, "notes": ["on this polar face the barrier is rough, as the potential's slope in the semiconductor's middle is followed in a straight line to the face", "every interface is clean and at 0 K; the search lets the outer 3 to 4 Å of each crystal mix, which for a reactive metal can take up most or all of the contact, as that may be only 11 Å thick", "the search is short and can miss the lowest arrangement, and the barriers have no image lowering or band bending", "the k-mesh is shifted to leave out the zone's centre, so states at a band's very edge aren't sampled; a negative barrier means that the Fermi level lies in the band, and its size is rough", "VASP supplied the band edges' small steps from the k-mesh to the true extrema, and the spin–orbit shift", "the search could add or remove outer atoms, so the element that meets the contact needn't be the one that usually ends this face"], "caution": "Some of these results are doubtful; see the notes after them.", "electron_barrier_eV": 0.55, "hole_barrier_eV": 2.6, "hse06_band_gap_eV": 3.15, "interface_energy_J_per_m2": 1.26, "values_are": "means over the cells", "cells_without_a_result": 0, "barrier_standard_error_eV": 0.19, "barrier_standard_error_is": "from the 0.27 eV by which such a contact's cells usually scatter", "chemical_potentials_against_the_elements_eV": {"Ga": -0.65, "N": -0.65, "Ti": -0.6, "Ge": -0.3}, "cells": [{"contact_face": "(001)", "contact_strains_percent": [-2.1, -3.3], "area_angstrom2": 61.6, "formula": "Ga56Ge38N63Ti21", "electron_barrier_eV": 0.7, "hole_barrier_eV": 2.45, "interface_energy_J_per_m2": 1.24, "rough_electron_barrier_at_the_opposite_face_eV": 0.75, "k_mesh": [4, 4, 1], "largest_force_eV_per_angstrom": 0.074, "relaxation_settled": true, "thickest_mixed_layer_angstrom": 0.5, "contact_atoms": 59, "contact_atoms_over_3.6_angstrom_from_the_semiconductors": 35, "structure_from_the_learned_potential": {"lattice_angstrom": [[-1.594, 8.284, 0.0], [-6.377, -5.523, 0.0], [-0.611, 4.251, 37.164]], "species": ["Ge", "Ge", "Ti", "Ti", "Ge", "Ti", "Ge", "Ge", "Ge", "N", "Ti", "Ti", "Ge", "Ti", "Ge", "Ge", "Ge", "N", "N", "N", "N", "N", "N", "N", "Ga", "Ga", "Ga", "Ga", "Ga", "Ga", "Ga", "N", "N", "N", "N", "N", "N", "N", "Ga", "Ga", "Ga", "Ga", "Ga", "Ga", "Ga", "N", "N", "N", "N", "N", "N", "N", "Ga", "Ga", "Ga", "Ga", "Ga", "Ga", "Ga", "N", "N", "N", "N", "N", "N", "N", "Ga", "Ga", "Ga", "Ga", "Ga", "Ga", "Ga", "N", "N", "N", "N", "N", "N", "N", "Ga", "Ga", "Ga", "Ga", "Ga", "Ga", "Ga", "N", "N", "N", "N", "N", "N", "N", "Ga", "Ga", "Ga", "Ga", "Ga", "Ga", "Ga", "N", "N", "N", "N", "N", "N", "N", "Ga", "Ga", "Ga", "Ga", "Ga", "Ga", "Ga", "N", "N", "N", "Ga", "N", "Ga", "N", "Ga", "Ga", "Ga", "Ga", "Ga", "N", "N", "N", "N", "N", "N", "N", "Ge", "Ti", "Ti", "Ge", "N", "Ge", "Ti", "Ge", "Ti", "Ge", "Ge", "Ge", "Ge", "Ge", "Ge", "Ti", "Ti", "Ge", "Ge", "Ge", "Ti", "Ti", "Ti", "Ge", "Ge", "Ge", "Ge", "Ge", "Ge", "Ge", "Ge", "Ge", "Ti", "Ti", "Ti", "Ge", "Ge", "Ge", "Ti", "Ti", "Ti", "Ge", "Ge", "Ge"], "cartesian_positions_angstrom": [[-1.383, 1.647, -15.097], [-5.996, 0.766, -15.093], [-2.367, 7.232, -15.067], [-5.686, -2.026, -15.012], [-4.459, 5.38, -15.039], [-3.997, 2.641, -14.989], [-3.502, -0.348, -14.936], [-6.594, 3.576, -14.791], [-1.926, 4.566, -14.935], [-6.056, -1.926, -13.006], [-6.669, -0.117, -12.786], [-1.575, 2.89, -12.75], [-2.792, 0.423, -12.641], [-3.232, 5.391, -12.64], [-1.869, 8.03, -12.634], [-4.511, 3.032, -12.518], [-4.415, -2.929, -12.587], [-6.366, 0.028, -10.781], [-1.586, 2.746, -10.728], [-1.606, 8.265, -10.723], [-3.192, 0.024, -10.709], [-3.22, 5.535, -10.665], [-4.767, 2.763, -10.63], [-4.76, -2.796, -10.644], [-1.58, 4.604, -10.094], [-6.377, -3.682, -10.068], [-4.791, -0.911, -10.105], [-6.376, 1.826, -10.068], [-3.162, 1.843, -10.005], [-1.625, -0.918, -10.017], [-4.777, 4.602, -9.952], [-1.585, 4.604, -8.15], [-6.374, -3.688, -8.125], [-4.78, -0.917, -8.145], [-6.378, 1.845, -8.126], [-3.184, 1.842, -8.082], [-1.594, -0.915, -8.095], [-4.776, 4.6, -8.047], [-1.584, 2.768, -7.459], [-6.372, 0.0, -7.473], [-4.79, -2.75, -7.454], [-3.196, -0.004, -7.446], [-6.372, -5.518, -7.451], [-3.168, 5.523, -7.446], [-4.786, 2.753, -7.432], [-4.785, -2.756, -5.515], [-6.376, 0.0, -5.528], [-3.189, -0.002, -5.51], [-4.784, 2.757, -5.501], [0.002, 0.002, -5.514], [-1.591, 2.764, -5.518], [-3.18, 5.523, -5.51], [-6.375, -3.68, -4.861], [-1.588, 4.602, -4.861], [-4.785, -0.918, -4.86], [-6.378, 1.838, -4.86], [-1.592, -0.92, -4.861], [-3.184, 1.841, -4.861], [-4.781, 4.605, -4.864], [-6.377, -3.682, -2.917], [-1.594, 4.602, -2.917], [-4.783, -0.92, -2.917], [-6.377, 1.841, -2.917], [-1.594, -0.92, -2.917], [-3.188, 1.841, -2.917], [-4.783, 4.602, -2.917], [-4.783, -2.761, -2.277], [-6.377, 0.0, -2.277], [-3.188, 0.0, -2.277], [-4.783, 2.761, -2.277], [0.0, 0.0, -2.277], [-1.594, 2.761, -2.277], [-3.188, 5.522, -2.277], [-4.783, -2.761, -0.32], [-6.377, 0.0, -0.32], [-3.188, 0.0, -0.32], [-4.783, 2.761, -0.32], [0.0, 0.0, -0.32], [-1.594, 2.761, -0.32], [-3.188, 5.522, -0.32], [-6.377, -3.682, 0.32], [-1.594, 4.602, 0.32], [-4.783, -0.92, 0.32], [-6.377, 1.841, 0.32], [-1.594, -0.92, 0.32], [-3.188, 1.841, 0.32], [-4.783, 4.602, 0.32], [-6.377, -3.682, 2.277], [-1.594, 4.602, 2.277], [-4.783, -0.92, 2.277], [-6.377, 1.841, 2.277], [-1.594, -0.92, 2.277], [-3.188, 1.841, 2.277], [-4.783, 4.602, 2.277], [-4.783, -2.761, 2.917], [-6.377, 0.0, 2.917], [-3.188, 0.0, 2.917], [-4.783, 2.761, 2.917], [0.0, 0.0, 2.917], [-1.594, 2.761, 2.917], [-3.188, 5.522, 2.917], [-4.781, -2.758, 4.882], [-6.375, -0.005, 4.88], [-3.195, -0.005, 4.894], [-4.782, 2.767, 4.883], [-0.007, -0.003, 4.883], [-1.591, 2.76, 4.88], [-3.193, 5.523, 4.884], [-6.37, -3.681, 5.486], [-1.596, 4.604, 5.495], [-4.79, -0.925, 5.519], [-6.377, 1.837, 5.486], [-1.598, -0.926, 5.509], [-3.187, 1.843, 5.49], [-4.787, 4.609, 5.502], [-1.598, 4.597, 7.457], [-6.376, 1.838, 7.438], [-4.797, -0.929, 7.509], [-1.576, 2.765, 8.042], [-4.79, 4.612, 7.486], [-4.782, -2.763, 8.158], [-3.185, 1.847, 7.466], [-6.397, 0.014, 8.114], [-4.8, 2.76, 8.054], [-3.178, 5.49, 8.113], [-3.198, 0.006, 8.071], [-7.963, 2.748, 8.052], [-1.603, -0.943, 7.495], [-6.362, -3.682, 7.455], [-6.533, 0.131, 10.021], [-4.824, 2.779, 10.006], [-3.167, 5.396, 10.106], [-3.091, 0.132, 10.041], [-7.959, 2.786, 10.025], [-6.121, -3.628, 10.516], [-1.564, -1.012, 10.766], [-3.198, 1.958, 10.721], [-1.47, 4.612, 10.895], [-1.44, 2.77, 10.047], [-6.394, 1.832, 10.852], [-4.984, 4.71, 10.836], [-4.266, -1.084, 11.021], [-1.337, 3.243, 13.262], [-2.051, 6.265, 13.102], [-5.178, -3.43, 13.024], [-3.898, 4.06, 13.138], [-5.644, -0.436, 13.155], [-1.004, 0.498, 13.164], [-3.594, 1.442, 13.229], [-3.059, -1.472, 13.346], [-6.191, 2.232, 13.387], [-1.158, 1.806, 15.457], [-5.917, 0.856, 15.531], [-4.362, 5.423, 15.457], [-5.391, -1.896, 15.385], [-3.798, 2.743, 15.509], [-2.216, 7.346, 15.517], [-3.254, 0.008, 15.459], [-1.672, 4.641, 15.432], [-6.474, 3.662, 15.488], [-2.453, 2.305, 17.692], [-7.244, 1.345, 17.723], [-4.072, -2.287, 17.668], [-6.738, -1.426, 17.655], [-5.162, 3.184, 17.686], [-1.965, -0.503, 17.685], [-4.579, 0.44, 17.71], [-3.01, 5.036, 17.684], [-6.202, -4.176, 17.717], [-2.761, 3.647, 19.904], [-7.57, 2.714, 19.933], [-4.352, -0.925, 19.941], [-6.991, -0.047, 19.921], [-5.392, 4.567, 19.863], [-2.183, 0.904, 19.857], [-4.859, 1.813, 19.922], [-3.311, 6.411, 19.926], [-6.405, -2.769, 19.925]]}, "structure_relaxed_in_r2scan": {"lattice_angstrom": [[-1.594, 8.284, 0.0], [-6.377, -5.523, 0.0], [-0.622, 4.169, 37.249]], "species": ["Ge", "Ge", "Ti", "Ti", "Ge", "Ti", "Ge", "Ge", "Ge", "N", "Ti", "Ti", "Ge", "Ti", "Ge", "Ge", "Ge", "N", "N", "N", "N", "N", "N", "N", "Ga", "Ga", "Ga", "Ga", "Ga", "Ga", "Ga", "N", "N", "N", "N", "N", "N", "N", "Ga", "Ga", "Ga", "Ga", "Ga", "Ga", "Ga", "N", "N", "N", "N", "N", "N", "N", "Ga", "Ga", "Ga", "Ga", "Ga", "Ga", "Ga", "N", "N", "N", "N", "N", "N", "N", "Ga", "Ga", "Ga", "Ga", "Ga", "Ga", "Ga", "N", "N", "N", "N", "N", "N", "N", "Ga", "Ga", "Ga", "Ga", "Ga", "Ga", "Ga", "N", "N", "N", "N", "N", "N", "N", "Ga", "Ga", "Ga", "Ga", "Ga", "Ga", "Ga", "N", "N", "N", "N", "N", "N", "N", "Ga", "Ga", "Ga", "Ga", "Ga", "Ga", "Ga", "N", "N", "N", "Ga", "N", "Ga", "N", "Ga", "Ga", "Ga", "Ga", "Ga", "N", "N", "N", "N", "N", "N", "N", "Ge", "Ti", "Ti", "Ge", "N", "Ge", "Ti", "Ge", "Ti", "Ge", "Ge", "Ge", "Ge", "Ge", "Ge", "Ti", "Ti", "Ge", "Ge", "Ge", "Ti", "Ti", "Ti", "Ge", "Ge", "Ge", "Ge", "Ge", "Ge", "Ge", "Ge", "Ge", "Ti", "Ti", "Ti", "Ge", "Ge", "Ge", "Ti", "Ti", "Ti", "Ge", "Ge", "Ge"], "cartesian_positions_angstrom": [[-1.242, 1.653, -15.111], [-5.968, 0.878, -15.06], [-2.255, 7.22, -14.992], [-5.564, -1.964, -15.0], [-4.407, 5.425, -14.962], [-3.921, 2.705, -15.098], [-3.382, -0.26, -14.985], [-6.518, 3.612, -15.116], [-1.885, 4.541, -14.984], [-6.057, -1.838, -13.059], [-6.708, -0.07, -12.776], [-1.48, 2.88, -12.717], [-2.818, 0.484, -12.636], [-3.115, 5.199, -12.687], [-1.767, 8.503, -12.631], [-4.428, 2.915, -12.56], [-4.818, -3.277, -12.556], [-6.373, 0.046, -10.778], [-1.576, 2.743, -10.667], [-1.614, 8.274, -10.642], [-3.19, 0.017, -10.709], [-3.218, 5.533, -10.713], [-4.75, 2.75, -10.637], [-4.793, -2.8, -10.622], [-1.59, 4.606, -10.123], [-6.395, -3.694, -9.988], [-4.798, -0.915, -10.137], [-6.377, 1.841, -10.072], [-3.156, 1.838, -9.996], [-1.612, -0.935, -10.05], [-4.772, 4.607, -10.01], [-1.59, 4.608, -8.132], [-6.38, -3.685, -8.052], [-4.786, -0.916, -8.145], [-6.376, 1.846, -8.11], [-3.184, 1.84, -8.061], [-1.602, -0.924, -8.094], [-4.776, 4.6, -8.071], [-1.592, 2.778, -7.45], [-6.374, -0.001, -7.484], [-4.78, -2.748, -7.464], [-3.198, -0.01, -7.46], [-6.38, -5.532, -7.453], [-3.175, 5.52, -7.461], [-4.788, 2.757, -7.448], [-4.78, -2.756, -5.508], [-6.375, -0.001, -5.52], [-3.19, -0.003, -5.507], [-4.785, 2.76, -5.499], [-0.001, -0.003, -5.502], [-1.595, 2.766, -5.499], [-3.184, 5.521, -5.507], [-6.375, -3.68, -4.873], [-1.591, 4.606, -4.868], [-4.785, -0.919, -4.869], [-6.378, 1.837, -4.869], [-1.595, -0.923, -4.869], [-3.188, 1.84, -4.87], [-4.782, 4.604, -4.871], [-6.377, -3.682, -2.917], [-1.594, 4.602, -2.917], [-4.783, -0.92, -2.917], [-6.377, 1.841, -2.917], [-1.594, -0.92, -2.917], [-3.188, 1.841, -2.917], [-4.783, 4.602, -2.917], [-4.783, -2.761, -2.277], [-6.377, 0.0, -2.277], [-3.188, 0.0, -2.277], [-4.783, 2.761, -2.277], [0.0, 0.0, -2.277], [-1.594, 2.761, -2.277], [-3.188, 5.522, -2.277], [-4.783, -2.761, -0.32], [-6.377, 0.0, -0.32], [-3.188, 0.0, -0.32], [-4.783, 2.761, -0.32], [0.0, 0.0, -0.32], [-1.594, 2.761, -0.32], [-3.188, 5.522, -0.32], [-6.377, -3.682, 0.32], [-1.594, 4.602, 0.32], [-4.783, -0.92, 0.32], [-6.377, 1.841, 0.32], [-1.594, -0.92, 0.32], [-3.188, 1.841, 0.32], [-4.783, 4.602, 0.32], [-6.377, -3.682, 2.277], [-1.594, 4.602, 2.277], [-4.783, -0.92, 2.277], [-6.377, 1.841, 2.277], [-1.594, -0.92, 2.277], [-3.188, 1.841, 2.277], [-4.783, 4.602, 2.277], [-4.783, -2.761, 2.917], [-6.377, 0.0, 2.917], [-3.188, 0.0, 2.917], [-4.783, 2.761, 2.917], [0.0, 0.0, 2.917], [-1.594, 2.761, 2.917], [-3.188, 5.522, 2.917], [-4.782, -2.754, 4.87], [-6.372, -0.006, 4.872], [-3.195, -0.006, 4.881], [-4.78, 2.771, 4.87], [-0.009, -0.005, 4.865], [-1.596, 2.763, 4.862], [-3.192, 5.527, 4.871], [-6.374, -3.682, 5.485], [-1.598, 4.605, 5.499], [-4.786, -0.926, 5.543], [-6.378, 1.841, 5.488], [-1.6, -0.924, 5.525], [-3.187, 1.839, 5.498], [-4.788, 4.615, 5.515], [-1.599, 4.6, 7.443], [-6.376, 1.848, 7.421], [-4.79, -0.927, 7.524], [-1.576, 2.766, 8.047], [-4.789, 4.624, 7.477], [-4.801, -2.779, 8.186], [-3.182, 1.841, 7.452], [-6.4, 0.024, 8.121], [-4.791, 2.767, 8.05], [-3.174, 5.499, 8.134], [-3.195, 0.012, 8.129], [-7.959, 2.757, 8.073], [-1.601, -0.933, 7.495], [-6.379, -3.688, 7.422], [-6.579, 0.19, 9.987], [-4.788, 2.785, 9.97], [-3.157, 5.437, 10.108], [-3.05, 0.169, 10.09], [-7.924, 2.839, 10.033], [-6.067, -3.57, 10.48], [-1.528, -0.994, 10.803], [-3.189, 2.027, 10.753], [-1.456, 4.645, 10.904], [-1.416, 2.788, 10.028], [-6.357, 1.862, 10.831], [-4.934, 4.719, 10.906], [-4.152, -1.105, 11.126], [-1.27, 3.19, 13.261], [-1.955, 6.262, 13.082], [-5.092, -3.443, 12.981], [-3.833, 3.944, 13.1], [-5.577, -0.47, 13.124], [-0.843, 0.457, 13.197], [-3.493, 1.361, 13.241], [-2.951, -1.57, 13.387], [-6.079, 2.21, 13.36], [-1.073, 1.756, 15.457], [-5.852, 0.811, 15.523], [-4.249, 5.376, 15.494], [-5.31, -1.93, 15.355], [-3.703, 2.707, 15.512], [-2.137, 7.295, 15.526], [-3.184, -0.06, 15.471], [-1.58, 4.591, 15.427], [-6.392, 3.622, 15.512], [-2.386, 2.245, 17.719], [-7.154, 1.316, 17.722], [-3.974, -2.36, 17.68], [-6.656, -1.49, 17.638], [-5.074, 3.139, 17.727], [-1.879, -0.553, 17.716], [-4.506, 0.397, 17.715], [-2.91, 4.976, 17.712], [-6.128, -4.233, 17.736], [-2.652, 3.562, 19.971], [-7.457, 2.683, 19.991], [-4.286, -0.995, 19.918], [-6.916, -0.114, 19.898], [-5.302, 4.535, 19.967], [-2.12, 0.837, 19.921], [-4.755, 1.754, 19.976], [-3.183, 6.35, 19.959], [-6.331, -2.853, 19.992]]}}, {"contact_face": "(010)", "contact_strains_percent": [-3.3, -3.5], "area_angstrom2": 61.6, "formula": "Ga61Ge37N64Ti22", "electron_barrier_eV": 0.4, "hole_barrier_eV": 2.75, "interface_energy_J_per_m2": 1.28, "rough_electron_barrier_at_the_opposite_face_eV": 0.96, "k_mesh": [4, 4, 1], "largest_force_eV_per_angstrom": 0.155, "relaxation_settled": true, "thickest_mixed_layer_angstrom": 1.2, "contact_atoms": 59, "contact_atoms_over_3.6_angstrom_from_the_semiconductors": 39, "structure_from_the_learned_potential": {"lattice_angstrom": [[-1.594, 8.284, 0.0], [-6.377, -5.523, 0.0], [1.045, -2.371, 38.823]], "species": ["Ge", "Ge", "Ge", "Ti", "Ti", "Ti", "Ge", "Ge", "Ge", "Ge", "Ge", "Ge", "N", "Ti", "Ti", "Ti", "Ti", "N", "N", "N", "N", "N", "N", "N", "Ga", "Ga", "Ga", "Ga", "Ga", "Ga", "Ga", "N", "N", "N", "N", "N", "N", "N", "Ga", "Ga", "Ga", "Ga", "Ga", "Ga", "Ga", "N", "N", "N", "N", "N", "N", "N", "Ga", "Ga", "Ga", "Ga", "Ga", "Ga", "Ga", "N", "N", "N", "N", "N", "N", "N", "Ga", "Ga", "Ga", "Ga", "Ga", "Ga", "Ga", "N", "N", "N", "N", "N", "N", "N", "Ga", "Ga", "Ga", "Ga", "Ga", "Ga", "Ga", "N", "N", "N", "N", "N", "N", "N", "Ga", "Ga", "Ga", "Ga", "Ga", "Ga", "Ga", "N", "N", "N", "N", "N", "N", "N", "Ga", "Ga", "Ga", "Ga", "Ga", "Ga", "Ga", "Ga", "N", "N", "N", "N", "N", "N", "Ga", "Ga", "Ga", "Ga", "Ga", "Ga", "N", "N", "N", "Ga", "N", "N", "N", "N", "Ga", "Ti", "Ga", "Ti", "Ga", "Ga", "N", "Ti", "Ge", "Ge", "Ge", "Ge", "Ge", "Ge", "Ge", "Ti", "Ti", "Ti", "Ge", "Ge", "Ge", "Ge", "Ge", "Ge", "Ti", "Ti", "Ti", "Ge", "Ge", "Ge", "Ge", "Ge", "Ge", "Ti", "Ti", "Ti", "Ge", "Ge", "Ge", "Ge", "Ge", "Ge", "Ti", "Ti", "Ti", "Ge", "Ge", "Ge"], "cartesian_positions_angstrom": [[-5.319, -2.338, -15.781], [-2.11, 6.879, -15.76], [-3.787, 2.21, -15.779], [-3.021, 4.574, -15.124], [-6.074, -4.65, -14.986], [-4.621, -0.06, -14.951], [-1.356, 2.704, -14.506], [-2.699, -1.597, -14.022], [-6.178, 1.797, -13.949], [-5.21, 4.181, -13.645], [-7.274, -0.61, -13.486], [-1.969, 0.762, -13.176], [-4.314, -0.879, -13.072], [-5.369, -2.375, -12.734], [-2.844, 3.242, -12.298], [-2.13, 6.93, -12.394], [-4.714, 0.66, -11.929], [-3.1, 5.588, -10.892], [-4.631, 2.685, -10.83], [-4.869, -2.786, -10.784], [-1.652, 2.82, -10.709], [-1.653, 8.166, -10.769], [-6.219, 0.069, -10.684], [-3.323, 0.03, -10.524], [-4.764, 4.611, -10.266], [-6.448, -3.761, -10.15], [-1.518, 4.695, -10.092], [-1.712, -0.911, -10.0], [-6.367, 1.927, -10.041], [-3.152, 1.842, -9.859], [-4.802, -1.05, -9.872], [-4.77, 4.604, -8.245], [-6.39, -3.701, -8.178], [-1.572, 4.63, -8.148], [-1.614, -0.924, -8.088], [-6.36, 1.873, -8.116], [-3.17, 1.854, -7.982], [-4.796, -0.955, -7.996], [-3.196, 5.505, -7.488], [-0.011, 0.004, -7.464], [-4.777, -2.824, -7.47], [-1.551, 2.79, -7.448], [-6.384, 0.028, -7.435], [-4.78, 2.805, -7.45], [-3.192, -0.009, -7.394], [-4.779, -2.783, -5.529], [-6.38, 0.012, -5.505], [-3.188, -0.003, -5.476], [-4.784, 2.774, -5.516], [-0.003, -0.001, -5.526], [-1.576, 2.772, -5.513], [-3.192, 5.514, -5.54], [-6.373, -3.686, -4.857], [-1.596, 4.609, -4.859], [-4.788, -0.932, -4.863], [-6.376, 1.851, -4.859], [-1.59, -0.929, -4.86], [-3.182, 1.851, -4.864], [-4.779, 4.606, -4.854], [-6.377, -3.682, -2.917], [-1.594, 4.602, -2.917], [-4.783, -0.92, -2.917], [-6.377, 1.841, -2.917], [-1.594, -0.92, -2.917], [-3.188, 1.841, -2.917], [-4.783, 4.602, -2.917], [-4.783, -2.761, -2.277], [-6.377, 0.0, -2.277], [-3.188, 0.0, -2.277], [-4.783, 2.761, -2.277], [0.0, 0.0, -2.277], [-1.594, 2.761, -2.277], [-3.188, 5.522, -2.277], [-4.783, -2.761, -0.32], [-6.377, 0.0, -0.32], [-3.188, 0.0, -0.32], [-4.783, 2.761, -0.32], [0.0, 0.0, -0.32], [-1.594, 2.761, -0.32], [-3.188, 5.522, -0.32], [-6.377, -3.682, 0.32], [-1.594, 4.602, 0.32], [-4.783, -0.92, 0.32], [-6.377, 1.841, 0.32], [-1.594, -0.92, 0.32], [-3.188, 1.841, 0.32], [-4.783, 4.602, 0.32], [-6.377, -3.682, 2.277], [-1.594, 4.602, 2.277], [-4.783, -0.92, 2.277], [-6.377, 1.841, 2.277], [-1.594, -0.92, 2.277], [-3.188, 1.841, 2.277], [-4.783, 4.602, 2.277], [-4.783, -2.761, 2.917], [-6.377, 0.0, 2.917], [-3.188, 0.0, 2.917], [-4.783, 2.761, 2.917], [0.0, 0.0, 2.917], [-1.594, 2.761, 2.917], [-3.188, 5.522, 2.917], [-4.789, -2.77, 4.88], [-6.379, 0.006, 4.883], [-3.186, 0.005, 4.887], [-4.786, 2.76, 4.882], [0.002, 0.002, 4.886], [-1.592, 2.756, 4.884], [-3.193, 5.52, 4.886], [-6.38, -3.686, 5.515], [-1.591, 4.596, 5.489], [-4.785, -0.927, 5.475], [-6.378, 1.847, 5.51], [-1.587, -0.919, 5.492], [-3.191, 1.852, 5.504], [-4.79, 4.597, 5.496], [-6.388, -5.519, 8.128], [-1.587, -0.924, 7.469], [-1.582, 4.595, 7.457], [-4.787, -0.94, 7.436], [-3.197, 1.861, 7.485], [-4.793, 4.588, 7.471], [-6.376, -3.684, 7.503], [-3.2, 0.002, 8.007], [-3.183, 5.504, 8.022], [-6.366, 0.003, 8.048], [-4.776, -2.764, 8.083], [-4.798, 2.759, 8.128], [-1.591, 2.769, 8.116], [-6.386, 1.853, 7.495], [-3.233, -0.015, 9.95], [-3.185, 5.458, 9.985], [-6.446, 1.811, 10.879], [-6.31, -0.003, 10.003], [-1.582, 2.783, 10.091], [-4.816, 2.775, 10.144], [-4.733, -2.764, 10.112], [-1.68, -0.97, 10.648], [-4.756, -0.898, 10.726], [-3.171, 1.822, 10.733], [-4.695, 4.606, 10.822], [-1.544, 4.612, 10.733], [-6.396, -3.64, 10.827], [-1.666, 8.294, 10.155], [-0.241, 0.024, 12.923], [-2.368, -1.585, 12.994], [-2.928, 1.159, 13.058], [-1.208, 5.774, 12.905], [-3.527, 3.896, 13.226], [-5.01, -0.479, 13.342], [-6.095, -2.958, 13.392], [-5.956, 3.524, 14.141], [-1.865, 2.32, 15.02], [-6.72, 1.247, 15.155], [-3.578, -2.483, 15.106], [-0.499, 0.292, 15.6], [-5.088, -0.584, 15.904], [-3.411, 4.125, 15.828], [-2.712, 6.389, 16.514], [-4.221, 1.734, 16.27], [-5.974, -2.916, 16.383], [-2.742, -0.116, 17.327], [-5.897, 3.564, 17.077], [-1.106, 4.514, 17.284], [-3.551, -2.446, 17.963], [-6.66, 1.31, 17.963], [-1.926, 2.195, 17.969], [-3.53, 4.032, 18.699], [-5.112, -0.576, 18.721], [-0.312, 0.354, 18.682], [-4.302, 1.728, 19.387], [-5.916, -2.876, 19.41], [-2.718, 6.339, 19.372], [-5.896, 3.565, 20.162], [-1.128, 4.504, 20.166], [-2.716, -0.112, 20.202], [-3.514, -2.416, 20.882], [-6.689, 1.272, 20.894], [-1.931, 2.199, 20.878], [-5.118, -0.58, 21.677], [-0.327, 0.351, 21.601], [-3.507, 4.053, 21.678], [-5.902, -2.892, 22.388], [-2.694, 6.337, 22.396], [-4.307, 1.726, 22.452]]}, "structure_relaxed_in_r2scan": {"lattice_angstrom": [[-1.594, 8.284, 0.0], [-6.377, -5.523, 0.0], [0.635, -2.341, 38.868]], "species": ["Ge", "Ge", "Ge", "Ti", "Ti", "Ti", "Ge", "Ge", "Ge", "Ge", "Ge", "Ge", "N", "Ti", "Ti", "Ti", "Ti", "N", "N", "N", "N", "N", "N", "N", "Ga", "Ga", "Ga", "Ga", "Ga", "Ga", "Ga", "N", "N", "N", "N", "N", "N", "N", "Ga", "Ga", "Ga", "Ga", "Ga", "Ga", "Ga", "N", "N", "N", "N", "N", "N", "N", "Ga", "Ga", "Ga", "Ga", "Ga", "Ga", "Ga", "N", "N", "N", "N", "N", "N", "N", "Ga", "Ga", "Ga", "Ga", "Ga", "Ga", "Ga", "N", "N", "N", "N", "N", "N", "N", "Ga", "Ga", "Ga", "Ga", "Ga", "Ga", "Ga", "N", "N", "N", "N", "N", "N", "N", "Ga", "Ga", "Ga", "Ga", "Ga", "Ga", "Ga", "N", "N", "N", "N", "N", "N", "N", "Ga", "Ga", "Ga", "Ga", "Ga", "Ga", "Ga", "Ga", "N", "N", "N", "N", "N", "N", "Ga", "Ga", "Ga", "Ga", "Ga", "Ga", "N", "N", "N", "Ga", "N", "N", "N", "N", "Ga", "Ti", "Ga", "Ti", "Ga", "Ga", "N", "Ti", "Ge", "Ge", "Ge", "Ge", "Ge", "Ge", "Ge", "Ti", "Ti", "Ti", "Ge", "Ge", "Ge", "Ge", "Ge", "Ge", "Ti", "Ti", "Ti", "Ge", "Ge", "Ge", "Ge", "Ge", "Ge", "Ti", "Ti", "Ti", "Ge", "Ge", "Ge", "Ge", "Ge", "Ge", "Ti", "Ti", "Ti", "Ge", "Ge", "Ge"], "cartesian_positions_angstrom": [[-4.991, -2.227, -15.844], [-1.787, 6.971, -15.696], [-3.41, 2.347, -15.682], [-2.65, 4.674, -15.089], [-5.726, -4.554, -15.084], [-4.21, 0.06, -14.993], [-0.942, 2.805, -14.464], [-2.436, -1.633, -14.102], [-5.888, 1.832, -14.006], [-4.999, 4.203, -13.63], [-7.178, -0.678, -13.227], [-1.726, 0.721, -13.305], [-4.118, -0.836, -13.155], [-5.108, -2.338, -12.745], [-3.076, 2.826, -12.465], [-1.894, 7.043, -12.456], [-4.628, 0.551, -11.939], [-3.119, 5.603, -10.8], [-4.657, 2.67, -10.794], [-4.849, -2.775, -10.783], [-1.701, 2.779, -10.758], [-1.617, 8.19, -10.767], [-6.251, 0.062, -10.581], [-3.312, 0.01, -10.52], [-4.734, 4.601, -10.295], [-6.466, -3.734, -10.206], [-1.56, 4.65, -10.141], [-1.682, -0.923, -10.034], [-6.345, 1.906, -10.033], [-3.156, 1.838, -9.867], [-4.824, -1.043, -9.863], [-4.782, 4.598, -8.217], [-6.394, -3.692, -8.187], [-1.582, 4.614, -8.135], [-1.606, -0.914, -8.086], [-6.366, 1.878, -8.081], [-3.18, 1.844, -7.973], [-4.793, -0.956, -7.973], [-3.197, 5.506, -7.514], [-0.012, 0.014, -7.477], [-4.782, -2.828, -7.479], [-1.557, 2.787, -7.462], [-6.396, 0.022, -7.458], [-4.783, 2.802, -7.451], [-3.186, -0.016, -7.406], [-4.783, -2.783, -5.516], [-6.383, 0.01, -5.5], [-3.189, -0.005, -5.47], [-4.781, 2.772, -5.498], [-0.006, 0.003, -5.514], [-1.58, 2.769, -5.506], [-3.194, 5.516, -5.538], [-6.377, -3.686, -4.866], [-1.599, 4.609, -4.874], [-4.792, -0.931, -4.878], [-6.378, 1.85, -4.874], [-1.591, -0.931, -4.874], [-3.182, 1.847, -4.874], [-4.779, 4.606, -4.867], [-6.377, -3.682, -2.917], [-1.594, 4.602, -2.917], [-4.783, -0.92, -2.917], [-6.377, 1.841, -2.917], [-1.594, -0.92, -2.917], [-3.188, 1.841, -2.917], [-4.783, 4.602, -2.917], [-4.783, -2.761, -2.277], [-6.377, 0.0, -2.277], [-3.188, 0.0, -2.277], [-4.783, 2.761, -2.277], [0.0, 0.0, -2.277], [-1.594, 2.761, -2.277], [-3.188, 5.522, -2.277], [-4.783, -2.761, -0.32], [-6.377, 0.0, -0.32], [-3.188, 0.0, -0.32], [-4.783, 2.761, -0.32], [0.0, 0.0, -0.32], [-1.594, 2.761, -0.32], [-3.188, 5.522, -0.32], [-6.377, -3.682, 0.32], [-1.594, 4.602, 0.32], [-4.783, -0.92, 0.32], [-6.377, 1.841, 0.32], [-1.594, -0.92, 0.32], [-3.188, 1.841, 0.32], [-4.783, 4.602, 0.32], [-6.377, -3.682, 2.277], [-1.594, 4.602, 2.277], [-4.783, -0.92, 2.277], [-6.377, 1.841, 2.277], [-1.594, -0.92, 2.277], [-3.188, 1.841, 2.277], [-4.783, 4.602, 2.277], [-4.783, -2.761, 2.917], [-6.377, 0.0, 2.917], [-3.188, 0.0, 2.917], [-4.783, 2.761, 2.917], [0.0, 0.0, 2.917], [-1.594, 2.761, 2.917], [-3.188, 5.522, 2.917], [-4.782, -2.77, 4.868], [-6.375, 0.002, 4.871], [-3.185, 0.007, 4.876], [-4.781, 2.758, 4.872], [0.007, 0.003, 4.875], [-1.593, 2.757, 4.873], [-3.188, 5.515, 4.875], [-6.378, -3.679, 5.518], [-1.587, 4.594, 5.502], [-4.78, -0.93, 5.488], [-6.371, 1.843, 5.514], [-1.587, -0.922, 5.49], [-3.188, 1.853, 5.521], [-4.787, 4.592, 5.509], [-6.381, -5.517, 8.103], [-1.585, -0.927, 7.44], [-1.577, 4.592, 7.454], [-4.776, -0.942, 7.431], [-3.19, 1.864, 7.488], [-4.788, 4.585, 7.469], [-6.379, -3.673, 7.48], [-3.188, -0.0, 8.028], [-3.176, 5.508, 8.039], [-6.358, -0.006, 8.073], [-4.778, -2.77, 8.108], [-4.797, 2.757, 8.164], [-1.585, 2.771, 8.157], [-6.372, 1.844, 7.475], [-3.213, -0.01, 9.952], [-3.168, 5.472, 9.978], [-6.468, 1.807, 10.844], [-6.282, -0.045, 10.005], [-1.588, 2.788, 10.126], [-4.831, 2.773, 10.159], [-4.741, -2.769, 10.101], [-1.631, -0.931, 10.678], [-4.717, -0.923, 10.742], [-3.192, 1.826, 10.775], [-4.67, 4.656, 10.826], [-1.541, 4.63, 10.804], [-6.412, -3.7, 10.892], [-1.629, 8.294, 10.047], [-0.592, 0.077, 13.287], [-2.554, -1.706, 12.861], [-3.048, 1.176, 13.115], [-1.157, 6.004, 12.836], [-3.72, 3.792, 13.236], [-5.142, -0.491, 13.337], [-6.165, -2.976, 13.493], [-6.044, 3.593, 14.267], [-1.937, 2.351, 15.087], [-6.794, 1.352, 15.229], [-3.646, -2.382, 15.166], [-0.518, 0.412, 15.854], [-5.125, -0.446, 15.93], [-3.424, 4.237, 15.808], [-2.801, 6.466, 16.58], [-4.299, 1.863, 16.404], [-6.047, -2.751, 16.465], [-2.796, 0.004, 17.411], [-5.958, 3.699, 17.168], [-1.16, 4.646, 17.387], [-3.616, -2.311, 18.054], [-6.737, 1.438, 18.048], [-1.997, 2.325, 18.039], [-3.583, 4.171, 18.756], [-5.166, -0.434, 18.789], [-0.384, 0.489, 18.771], [-4.357, 1.865, 19.389], [-5.981, -2.725, 19.435], [-2.783, 6.467, 19.422], [-5.96, 3.706, 20.21], [-1.198, 4.634, 20.238], [-2.778, 0.03, 20.256], [-3.573, -2.265, 20.96], [-6.743, 1.396, 20.941], [-1.992, 2.336, 20.954], [-5.176, -0.442, 21.791], [-0.391, 0.483, 21.697], [-3.582, 4.182, 21.768], [-5.973, -2.745, 22.464], [-2.75, 6.474, 22.454], [-4.349, 1.854, 22.498]]}}], "notes_on_the_results": {"known_limit": "This design's search didn't favour stoichiometric faces.", "notes": ["in cell 1 the two interfaces together hold much more N than the semiconductor's formula gives, as the search could add and remove atoms; a real contact with less N to draw on could have another barrier", "the chemical potentials given are in the middle of the range that the two crystals allow; the search could add or remove atoms at those, as if from a reservoir, and the interface energy includes what that gained; had the two crystals been their only source, with pure elements left over, the same cells would give about 1.9 J/m², or less if those elements reacted in turn"]}, "run_times": ["structure search with the learned potential PET-MAD, 2 runs (178 to 184 atoms): 861 to 934 s each on 16 vCPUs (AMD EPYC).", "r²SCAN relaxation in our DFT code, 2 runs (178 to 184 atoms): 387 to 616 s each on 16 vCPUs (AMD EPYC, Intel Xeon).", "r²SCAN single point in our DFT code (178 atoms): 1,463 s on 16 vCPUs (AMD EPYC).", "r²SCAN single point in our DFT code (184 atoms): 281 s on 16 vCPUs (AMD EPYC)."]}